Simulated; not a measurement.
{"formula": "NaPuSnBr6", "space_group": "P-31c", "property": "effective masses", "method": {"name": "r²SCAN+rVV10 without spin–orbit coupling or phonons, as the bare bands' conductivity masses, averaged over each edge's carriers at 300 K", "program": "The DFT code and BoltzTraP2 26.3.1"}, "notes": ["A carrier's mass is the harmonic mean over directions.", "The distance to the next band is the least at one k-point, among the states within 0.1 eV of the edge.", "The masses are averaged over magnetic domains.", "A density-of-states mass is that of one band with both spins which would hold as many carriers.", "The moments are held in their order, which a real crystal may have lost at 300 K. Another order, even of nearly the same energy, can halve or double a heavy mass.", "Values are capped at 50 mₑ. A heavier mass is only rough, and the interpolation's noise can make it far too light.", "In reality an actinide's 5f bands are much changed by spin–orbit coupling and by correlation, which are left out, so the figures for any edge that is made of them are only a rough guide.", "The remaining notes are on the crystal's structure and ground state.", "A partly filled 5f shell has several states in r²SCAN, and a calculation can end in one that is up to 0.1 eV per atom above the lowest, with another gap and another ranking of the magnetic orders.", "r²SCAN puts the filled 5f levels of plutonium too high and the empty ones too low, so the real gap may be much wider than r²SCAN's, as it was by 1.5 to 2 eV in our tests of three dioxides.", "With spin–orbit coupling a gap in r²SCAN+rVV10 is usually too narrow, so it needn't be nearer the real one than the gap without.", "r²SCAN+rVV10 can choose the wrong magnetic order, or give one to a crystal that really has none."], "caution": "Some of these results are doubtful; see the notes after them.", "values": {"electron_mass_mₑ": 20, "electron_masses_by_direction_mₑ": {"in the ab plane": 18, "along c": 24}, "electron_density_of_states_mass_mₑ": 9.6, "effective_density_of_conduction_states_at_300_K_per_cm3": 7.5e+20, "conduction_bottom_at": "M", "distance_to_the_next_conduction_band_of_its_spin_eV": 0.0, "distance_to_the_conduction_bottom_of_the_other_spin_eV": 1.55, "hole_mass_mₑ": "over 50", "hole_masses_by_direction_mₑ": {"in the ab plane": "over 50", "along c": "over 50"}, "hole_density_of_states_mass_mₑ": 24, "effective_density_of_valence_states_at_300_K_per_cm3": 2.9e+21, "valence_top_at": "M", "distance_to_the_next_valence_band_of_its_spin_eV": 0.0, "distance_to_the_valence_top_of_the_other_spin_eV": 0.54}, "structure": {"cell": {"a": 7.289, "c": 12.883}, "sites": [["Na", "2c", "1/3", "2/3", 0.25], ["Pu", "2d", "2/3", "1/3", 0.25], ["Sn", "2b", 0, 0, 0], ["Br", "12i", 0.0037, 0.3455, 0.624]], "relaxed_in": "r²SCAN+rVV10", "starting_structure": "a calculated one from the Alexandria database"}, "ground_state": {"method": "r²SCAN+rVV10", "program": "dft", "energy_above_hull_meV_per_atom": 45, "magnetic_order": "ferromagnetic", "kind_of_order_is_decided_in_this_method": false}, "notes_on_the_results": {"notes": ["Holes, whose edge lies at M: 3400 mₑ in the ab plane and 4500 along c, with a harmonic mean of 3700. Their density-of-states mass, that of one band with both spins which would hold as many carriers as all their valleys do, is 23.9 mₑ. Two bands of one spin meet at the edge, to within 5 meV. The other spin's edge lies about 0.54 eV lower.", "HSE06 puts the valence top at Γ, so the holes' masses may differ from these.", "The gap of these bands, 1.05 eV, is well under HSE06's, 2.78, so their edges may be other states than the real ones, or have other shapes.", "A check of the slopes at some points suggests that the interpolation makes the electrons about 11% too heavy.", "The remaining notes are on the crystal's structure and ground state.", "The ground state's moments on plutonium are the spins alone, without the orbital moments that spin–orbit coupling brings. The real moments on plutonium, and their order, may be quite different, or they may vanish.", "The magnetic order is undecided, since the lowest states are too close to rank with confidence. The spins lie 7.3 Å or more apart and hardly couple, so they would be paramagnetic at all but the lowest temperatures.", "A distortion to a lower symmetry strains the crystal by up to 0.5% and shifts atoms by up to 0.01 Å, which is averaged out in the structure that is given."], "on_the_method": {"known_error": "We have no test on magnets or on bands as narrow as its electrons' and holes', whose masses depend strongly on the functional, and whose real carriers often hop as small polarons."}}, "run_times": {"this_property": ["r²SCAN+rVV10 single point with band energies, 5 runs (18 atoms, 60 k-points, spin-polarised): from 2.1 min (bands at 1 k-point) to 5.8 min (bands at 320 k-points) on 16 vCPUs (Intel Xeon), summing to 18 min.", "BoltzTraP2, band interpolation and Boltzmann transport (18 atoms, 11 bands, 141 irreducible k-points): 3 s on 4 vCPUs (Intel Xeon).", "Together these used 4.7 vCPU-hours."]}}